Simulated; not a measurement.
{"formula": "CaPd3PtB", "space_group": "P6/mmm", "property": "optical response and colour of a metal", "method": {"name": "r²SCAN", "program": "dft", "known_error": "In our tests on 21 metals, its reflectance near 633 nm missed the measured one by 4 percentage points in the median, but by 19 to 28 in copper, TiN and AuAl₂, and in an earlier test by 38 in VN."}, "notes": ["The spectrum is that of independent particles, without local fields or spin–orbit coupling. The free electrons' damping isn't calculated, but taken as 0.1 eV. The transitions between bands are smeared by 0.1 eV, and their lifetimes, which would smooth peaks and dips, are left out.", "A reflectance is a flat surface's at normal incidence, and the colour is that of its mirror reflection in daylight. They and ε are means over polarisations. The film is free-standing and has that mean ε, and the sunlight is AM1.5G. The sphere is far smaller than the wavelength, and a value for a range is a mean over photon energy.", "The lowest plasmon is taken as the first energy at which ε₁ rises through zero with an ε₂ under 2, or under 5 if that zero is sharp."], "values": {"unscreened_plasma_energy_of_free_electrons_eV": 3.99, "least_unscreened_plasma_energy_over_polarisations_eV": 3.54, "polarisation_of_plasmon_and_onset": "along c", "lowest_plasmon_eV": null, "interband_onset_eV": null, "reflectance_percent": {"450 nm": 50, "550 nm": 53, "633 nm": 54, "650 nm": 54}, "permittivity_at_633_nm": {"ε1": -1.6, "ε2": 18}, "interband_ε2": {"0.5 eV": 48, "0.75 eV": 38, "1 eV": 30, "1.25 eV": 24, "1.5 eV": 24, "2 eV": 18, "3 eV": 12, "5 eV": 4.2}, "plasmonic_quality_−ε1/ε2_at_633_nm": 0.09, "colour_CIELAB": {"L*": 78, "a*": -2, "b*": 2, "C*": 3}, "sunlight_absorbed_by_an_opaque_piece_percent": 42, "daylight_through_a_10_nm_film_percent": 25, "width_of_hyperbolic_range_eV": 0.0, "absorption_of_a_small_sphere_in_water_um2_per_um3": {"400 to 700 nm": 17, "700 to 1350 nm": 5.9}, "mean_interband_ε2_from_800_to_2500_nm": 31}, "structure": {"cell": {"a": 5.445, "c": 7.495}, "sites": [["Ca", "1a", 0, 0, 0], ["Ca", "1b", 0, 0, 0.5], ["Pd", "6i", 0.5, 0, 0.3056], ["Pt", "2c", "1/3", "2/3", 0], ["B", "2d", "1/3", "2/3", 0.5]], "relaxed_in": "r²SCAN", "starting_structure": "a calculated one from the Open Quantum Materials Database"}, "ground_state": {"method": "r²SCAN", "program": "dft", "energy_above_hull_meV_per_atom": 72, "magnetic_order": "none"}, "notes_on_the_results": {"notes": ["The free electrons' plasma energy is 3.99 eV (3.5 across c and 4.8 along c). The plasmon is given for light polarised along c, where the crystal conducts best. That polarisation's ε₁ first rises through zero at 1.40 eV, but with an ε₂ of 27 that is too damped to count as a plasmon. That polarisation has no plasmon up to 24 eV.", "Up to 8 eV, the mean ε₂ of the transitions between bands has a local peak of 5.3 at 5.5 eV. For light polarised along c, the ε₂ of the transitions between bands is already over 1 at 0.3 eV, the lowest energy that is looked at, so no onset is given.", "At 633 nm, by axis, ε is 3.4 + 16i across c and −11 + 21i along c. Depending on the polarisation, it reflects 47% across c and 67% along c, a contrast of 19 points by the unrounded values.", "Between 0.5 and 5 eV, a small sphere of it in water absorbs with its most prominent peak at 4.84 eV, where its cross-section for each volume is 97 μm² per μm³ and ε is −1.4 + 3.7i for the polarisation that absorbs most. The sphere's plasmon needs ε₁ near −3.5 and a small ε₂.", "From 5.92 eV to 6.89 eV, ε₁ is negative for one polarisation and positive for another, and that is the widest of several such stretches. But to count as hyperbolic it has to be larger in size than ε₂ in both, and no such range is 0.05 eV wide. Within that stretch it comes nearest at 6.68 eV, where ε is −0.78 + 3.8i across c and 0.65 + 3.9i along c."]}, "run_times": {"this_property": ["r²SCAN single point with independent-particle optics (12 atoms, 384 k-points, 195 bands, k·p interpolation between the k-points): 2.6 min on 4 vCPUs (AMD EPYC)."]}}